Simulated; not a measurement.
{"formula": "Sr3TiMoO7", "space_group": "Imm2", "property": "phonon spectrum", "method": {"name": "harmonic phonons by finite displacements in r²SCAN+U", "program": "The DFT code for the forces and phonopy 4.13 for the interpolation, with our own scripts for the force constants and sums", "known_error": "Our tests against measurement had no spectrum whose electrons changed their state."}, "notes": ["Wavevectors q are in the reciprocal axes of the conventional cell.", "The remaining notes are on the crystal's structure and ground state.", "r²SCAN+U can choose the wrong magnetic order, or give one to a crystal that really has none.", "With a U, an order of the d orbitals can distort a crystal far more than it really does."], "caution": "Some of these results are doubtful; see the notes after them.", "values": {"has_imaginary_modes": null, "highest_frequency_cm-1": null, "mean_frequency_cm-1": null, "zero_point_energy_meV_per_atom": null, "vibrational_entropy_J_per_K_mol_atoms": null, "isochoric_heat_capacity_J_per_K_mol_atoms": null}, "structure": {"cell": {"a": 3.901, "b": 3.976, "c": 20.624}, "sites": [["Sr", "2a", 0, 0, 0], ["Sr", "2a", 0, 0, 0.1798], ["Sr", "2a", 0, 0, 0.3717], ["Ti", "2a", 0, 0, 0.5855], ["Mo", "2a", 0, 0, 0.7812], ["O", "2a", 0, 0, 0.491], ["O", "2a", 0, 0, 0.6808], ["O", "2a", 0, 0, 0.8819], ["O", "2b", 0, 0.5, 0.0873], ["O", "2b", 0, 0.5, 0.2807], ["O", "2b", 0, 0.5, 0.5868], ["O", "2b", 0, 0.5, 0.7806]], "relaxed_in": "r²SCAN+U (U = 1.4 eV on Ti and 2.7 eV on Mo)", "starting_structure": "a guess, made by putting other elements into another crystal's structure, and relaxing or resizing it with learned potentials"}, "ground_state": {"method": "r²SCAN+U", "program": "dft", "energy_above_hull_meV_per_atom": 12, "magnetic_order": "antiferromagnetic", "kind_of_order_is_decided_in_this_method": false}, "notes_on_the_results": {"notes": ["Those differ slightly, which adds to the error of any difference between the runs, and can by itself fail a check.", "The spectrum isn't settled, since shifts of the atoms by about 0.003 Å changed the energy or the moments by more than harmonic forces allow.", "So the following numbers, which the forces give all the same, don't count as values. They may be far off, and show neither that the crystal is stable nor that it would distort. They were found by frozen waves at 6 distinct wavevectors, interpolated by phonopy from a superlattice that is at least 7 Å across. Its magnetic state has less symmetry than its space group, as has any distortion that comes with it, which can split modes, and where it makes two kinds of one named point, the softer is listed. The lowest mode is 869i cm⁻¹ at q = (1/2, 1/2, 0).", "At Γ the optical modes are at 71, 80, 94, 96, 115, 117, 136, 153, 156, 165, 177, 183, 206, 218, 222, 225, 240, 258, 284, 291, 303, 314, 326, 374, 387, 464, 500, 509, 536, 610, 652, 663 and 682 cm⁻¹. The whole spectrum's top is 1221 cm⁻¹.", "On the zone's boundary, where a wave doubles the cell, the lowest mode at each point is 869i cm⁻¹ at q = (1/2, 1/2, 0), 286i cm⁻¹ at q = (1/2, 0, 1/2), 49 cm⁻¹ at q = (0, 0, 1) and 74 cm⁻¹ at q = (0, 1/2, 1/2).", "With every imaginary mode, which is 5.8% of all, taken as a real one of the same size, the sums over the zone give a mean frequency of 307 cm⁻¹, a zero-point energy of 57.0 meV per atom, and at 298 K an entropy of 23.6 and a heat capacity of 20.3 J/(K·mol of atoms).", "The remaining notes are on the crystal's structure and ground state.", "The crystal's structure is within 0.1 Å of space group I4mm.", "The crystal's relaxation began in space group I4mm with 12 atoms in the primitive cell, and didn't keep that symmetry.", "The magnetic order is undecided, since the states that were compared may fill their orbitals differently.", "The crystal comes out as a metal with its U, which suits insulators: a U favours moments, and an order of charges or orbitals that would open a gap can be missed."]}, "run_times": {"this_property": ["r²SCAN+U single point, 127 runs (spin-polarised): from 78 s (24 atoms, 216 k-points) to 8.5 min (48 atoms, 108 k-points) on 16 vCPUs (AMD EPYC), summing to 5.7 h.", "r²SCAN+U single point, 55 runs (48 atoms, 108 k-points, spin-polarised): 24 to 52 min each on 16 vCPUs (AMD EPYC), summing to 30 h.", "r²SCAN+U single point, 11 runs (48 atoms, 108 k-points, spin-polarised): 6.3 to 77 min each on 32 vCPUs, summing to 5.5 h.", "phonopy, phonon spectrum and thermal properties from given force constants (12 atoms): 2 s on 4 vCPUs (AMD EPYC).", "Together these used 741 vCPU-hours."]}}